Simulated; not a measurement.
{"formula": "Na7Y2(P3O10)(P2O7)2", "space_group": "P2/c", "property": "effective masses", "method": {"name": "r²SCAN without spin–orbit coupling or phonons, as the bare bands' conductivity masses, averaged over each edge's carriers at 300 K", "program": "The DFT code and BoltzTraP2 26.3.1", "known_error": "We have no test on bands as narrow as its holes', whose masses depend strongly on the functional, and whose real carriers often hop as small polarons, while in our tests the electrons' masses of 12 semiconductors were 8% off HSE06's."}, "notes": ["A carrier's mass is the harmonic mean over directions.", "The distance to the next band is the least at one k-point, among the states within 0.1 eV of the edge.", "A density-of-states mass gives the effective density of states at 300 K, and can lie under the conductivity mass where a band isn't parabolic.", "Values are capped at 50 mₑ. A heavier mass is only rough, and the interpolation's noise can make it far too light.", "Coordinates of k are in the reciprocal axes of the conventional cell.", "The remaining notes are on the crystal's structure and ground state.", "The gap in r²SCAN is typically 20 to 30% too narrow, by our tests."], "values": {"electron_mass_mₑ": 0.58, "electron_masses_by_direction_mₑ": {"at 8° from c": 0.55, "along b": 0.56, "at 8° from the normal to the bc plane": 0.64}, "electron_density_of_states_mass_mₑ": 0.57, "effective_density_of_conduction_states_at_300_K_per_cm3": 1.1e+19, "conduction_bottom_at": "Γ", "distance_to_the_next_conduction_band_eV": 0.46, "hole_mass_mₑ": 17, "hole_masses_by_direction_mₑ": {"along b": 6.2, "along c": "over 50", "normal to the bc plane": "over 50"}, "hole_density_of_states_mass_mₑ": 9.6, "effective_density_of_valence_states_at_300_K_per_cm3": 7.5e+20, "valence_top_at": "zone-boundary point k = (0.5, 0, 0)", "distance_to_the_next_valence_band_eV": 0.0}, "structure": {"cell": {"a": 16.144, "b": 5.385, "c": 12.29, "beta": 97.67}, "sites": [["Na", "2e", 0, 0.2205, 0.25], ["Na", "4g", 0.094, 0.3554, 0.9642], ["Na", "4g", 0.3642, 0.3369, 0.1105], ["Na", "4g", 0.4368, 0.2023, 0.485], ["Y", "4g", 0.2255, 0.1512, 0.3144], ["P", "2f", 0.5, 0.9217, 0.25], ["P", "4g", 0.1098, 0.3436, 0.6969], ["P", "4g", 0.2226, 0.1291, 0.5561], ["P", "4g", 0.37, 0.3655, 0.8433], ["O", "4g", 0.0349, 0.443, 0.624], ["O", "4g", 0.106, 0.0761, 0.7354], ["O", "4g", 0.1367, 0.4778, 0.2923], ["O", "4g", 0.1542, 0.0479, 0.4647], ["O", "4g", 0.1865, 0.3555, 0.6224], ["O", "4g", 0.2501, 0.0777, 0.1364], ["O", "4g", 0.2921, 0.2497, 0.5022], ["O", "4g", 0.2985, 0.1868, 0.8487], ["O", "4g", 0.3401, 0.3836, 0.296], ["O", "4g", 0.4226, 0.266, 0.747], ["O", "4g", 0.428, 0.3759, 0.9493], ["O", "4g", 0.4846, 0.0595, 0.1439]], "relaxed_in": "r²SCAN", "starting_structure": "a calculated one from the Materials Project"}, "ground_state": {"method": "r²SCAN", "program": "dft", "energy_above_hull_meV_per_atom": 9, "magnetic_order": "none"}, "notes_on_the_results": {"notes": ["The valence band comes within 0.02 eV of its top at Γ too.", "Holes, whose edge lies at the zone-boundary point k = (0.5, 0, 0): 6.18 mₑ along b, 100 along c and 1400 normal to the bc plane, with a harmonic mean of 17.4. Their band comes within 0.02 eV of that edge at Γ, where the gap counts as direct. Their density-of-states mass, with all bands and valleys, is 9.62 mₑ. At the edge's own wavevector, the next band lies 0.02 eV lower. Among the states within 0.1 eV of the edge, that vertical distance falls to zero."]}, "run_times": {"this_property": ["r²SCAN single point with band energies, 6 runs (80 atoms, 12 k-points): from 35 s (bands at 12 k-points) to 8.8 min (bands at 320 k-points) on 16 vCPUs (Intel Xeon), summing to 22 min.", "BoltzTraP2, band interpolation and Boltzmann transport (80 atoms, 15 bands, 287 irreducible k-points): 9 s on 4 vCPUs (AMD EPYC).", "Together these used 6.0 vCPU-hours."]}}